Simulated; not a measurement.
{"formula": "CuCoAs2O7", "space_group": "P1", "property": "infrared spectrum", "method": {"name": "r²SCAN+U (U = 2.3 eV on Co), from the harmonic vibrations at Γ and the Born charges, with those charges from Berry phases, and with the electronic permittivity in HSE06", "program": "dft", "known_error": "In our tests of r²SCAN on 200 measured infrared and Raman lines of 41 crystals, half of the frequencies were within 1.6% and nine in ten within 7%, soft ones worst, but no intensity was compared with a measurement; none of those tests was on a magnet."}, "notes": ["In our tests HSE06's electronic permittivity was 5% below the measured one in MnO, and 7 to 25% below PBEsol+U's in four oxides.", "By symmetry, the optical modes are 30A, seen in both Raman and infrared spectra.", "Only a few kinds of bond are examined in naming a mode's motion, so it may also stretch others.", "The lines are at their harmonic, transverse frequencies. Stability away from Γ wasn't calculated. Intensities are areas, averaged over directions and for a mole of the formula as it's written. A relative one has the largest as 100. Only the main shares of the kinetic energy are given.", "The remaining notes are on the crystal's structure and ground state.", "r²SCAN binds monovalent Cu in oxides too weakly against divalent Cu and the metal, by about 0.1 eV for each Cu atom in our test against measurement. So it makes Cu₂O unstable against CuO and Cu, though the real one is stable.", "r²SCAN+U can choose the wrong magnetic order, or give one to a crystal that really has none."], "caution": "The crystal's structure or ground state is in some doubt; see the notes after the results.", "structure": {"cell": {"a": 4.807, "b": 5.418, "c": 5.405, "alpha": 103.19, "beta": 98.29, "gamma": 100.97}, "sites": [["Cu", "1a", 0, 0, 0], ["Co", "1a", 0.0714, 0.59, 0.3518], ["As", "1a", 0.4813, 0.4736, 0.8858], ["As", "1a", 0.6785, 0.0249, 0.4668], ["O", "1a", 0.259, 0.3424, 0.0609], ["O", "1a", 0.3346, 0.6129, 0.6798], ["O", "1a", 0.3526, 0.8834, 0.2835], ["O", "1a", 0.6282, 0.2144, 0.7563], ["O", "1a", 0.7917, 0.6816, 0.0722], ["O", "1a", 0.8652, 0.2112, 0.308], ["O", "1a", 0.8962, 0.861, 0.6084]], "relaxed_in": "r²SCAN+U (U = 2.3 eV on Co)", "starting_structure": "a calculated one from the Open Quantum Materials Database"}, "values": {"infrared_active_lines": 30, "strongest_line_cm-1": 772, "its_intensity_km_per_mol": 1168, "total_intensity_km_per_mol": 6849, "highest_polar_longitudinal_frequency_cm-1": 989, "lines": [{"frequency_cm-1": 70, "symmetry": "A", "relative_intensity": 6, "raman_active": true, "kinetic_energy": "Cu 64%, O 24%"}, {"frequency_cm-1": 109, "symmetry": "A", "relative_intensity": 2, "raman_active": true, "kinetic_energy": "O 79%", "motion": "bends As₂O₇ groups"}, {"frequency_cm-1": 123, "symmetry": "A", "relative_intensity": 2, "raman_active": true, "kinetic_energy": "O 56%, Co 24%", "motion": "bends As₂O₇ groups"}, {"frequency_cm-1": 139, "symmetry": "A", "relative_intensity": 0, "raman_active": true, "kinetic_energy": "O 57%, As 34%", "motion": "turns As₂O₇ groups"}, {"frequency_cm-1": 152, "symmetry": "A", "relative_intensity": 15, "raman_active": true, "kinetic_energy": "Co 50%, O 32%"}, {"frequency_cm-1": 169, "symmetry": "A", "relative_intensity": 1, "raman_active": true, "kinetic_energy": "Cu 33%, O 32%, Co 21%"}, {"frequency_cm-1": 181, "symmetry": "A", "relative_intensity": 5, "raman_active": true, "kinetic_energy": "O 37%, Co 30%, As 25%"}, {"frequency_cm-1": 195, "symmetry": "A", "relative_intensity": 10, "raman_active": true, "kinetic_energy": "Cu 44%, O 25%, As 23%"}, {"frequency_cm-1": 196, "symmetry": "A", "relative_intensity": 9, "raman_active": true, "kinetic_energy": "O 70%"}, {"frequency_cm-1": 253, "symmetry": "A", "relative_intensity": 25, "raman_active": true, "kinetic_energy": "O 53%, As 23%, Cu 22%"}, {"frequency_cm-1": 265, "symmetry": "A", "relative_intensity": 0, "raman_active": true, "kinetic_energy": "O 65%, As 29%", "motion": "bends As₂O₇ groups"}, {"frequency_cm-1": 288, "symmetry": "A", "relative_intensity": 17, "raman_active": true, "kinetic_energy": "O 74%", "motion": "bends As₂O₇ groups"}, {"frequency_cm-1": 301, "symmetry": "A", "relative_intensity": 9, "raman_active": true, "kinetic_energy": "O 49%, Co 26%, As 20%"}, {"frequency_cm-1": 327, "symmetry": "A", "relative_intensity": 6, "raman_active": true, "kinetic_energy": "O 37%, Co 31%, As 28%"}, {"frequency_cm-1": 333, "symmetry": "A", "relative_intensity": 3, "raman_active": true, "kinetic_energy": "O 77%, As 17%", "motion": "bends As₂O₇ groups"}, {"frequency_cm-1": 340, "symmetry": "A", "relative_intensity": 12, "raman_active": true, "kinetic_energy": "O 75%, As 20%", "motion": "bends As₂O₇ groups"}, {"frequency_cm-1": 362, "symmetry": "A", "relative_intensity": 2, "raman_active": true, "kinetic_energy": "O 64%, As 24%", "motion": "bends As₂O₇ groups"}, {"frequency_cm-1": 380, "symmetry": "A", "relative_intensity": 12, "raman_active": true, "kinetic_energy": "O 68%, As 16%"}, {"frequency_cm-1": 426, "symmetry": "A", "relative_intensity": 11, "raman_active": true, "kinetic_energy": "O 92%", "motion": "bends As₂O₇ groups"}, {"frequency_cm-1": 428, "symmetry": "A", "relative_intensity": 20, "raman_active": true, "kinetic_energy": "O 86%", "motion": "bends As₂O₇ groups"}, {"frequency_cm-1": 440, "symmetry": "A", "relative_intensity": 40, "raman_active": true, "kinetic_energy": "O 87%", "motion": "bends As₂O₇ groups"}, {"frequency_cm-1": 496, "symmetry": "A", "relative_intensity": 30, "raman_active": true, "kinetic_energy": "O 84%, As 15%", "motion": "bends As₂O₇ groups"}, {"frequency_cm-1": 512, "symmetry": "A", "relative_intensity": 9, "raman_active": true, "kinetic_energy": "O 79%, As 21%", "motion": "bends As₂O₇ groups"}, {"frequency_cm-1": 740, "symmetry": "A", "relative_intensity": 43, "raman_active": true, "kinetic_energy": "O 89%", "motion": "stretches As–O"}, {"frequency_cm-1": 772, "symmetry": "A", "relative_intensity": 100, "raman_active": true, "kinetic_energy": "O 83%, As 17%", "motion": "stretches As–O antisymmetrically"}, {"frequency_cm-1": 788, "symmetry": "A", "relative_intensity": 80, "raman_active": true, "kinetic_energy": "O 87%", "motion": "stretches As–O"}, {"frequency_cm-1": 840, "symmetry": "A", "relative_intensity": 13, "raman_active": true, "kinetic_energy": "O 84%, As 16%", "motion": "stretches As–O antisymmetrically"}, {"frequency_cm-1": 854, "symmetry": "A", "relative_intensity": 19, "raman_active": true, "kinetic_energy": "O 88%", "motion": "stretches As–O"}, {"frequency_cm-1": 893, "symmetry": "A", "relative_intensity": 46, "raman_active": true, "kinetic_energy": "O 96%", "motion": "stretches As–O antisymmetrically"}, {"frequency_cm-1": 950, "symmetry": "A", "relative_intensity": 39, "raman_active": true, "kinetic_energy": "O 86%", "motion": "stretches As–O"}]}, "ground_state": {"method": "r²SCAN+U", "program": "dft", "energy_above_hull_meV_per_atom": 34, "magnetic_order": "antiferromagnetic"}, "notes_on_the_results": {"notes": ["The Born charges, as means over directions and each element's atoms, are 2.27 for Cu, 2.46 for Co, 4.00 for As and −1.82 for O. A line's dipole needn't follow from the mean Born charges, since their principal values run from −3.89 to −1.01 for O.", "The remaining notes are on the crystal's structure and ground state.", "The crystal's relaxation moved far from the starting structure.", "The crystal has moments on Cu, which has no U, and in our tests on such compounds the gap in r²SCAN+U was typically a third of HSE06's."]}, "run_times": {"this_property": ["r²SCAN+U finite-difference Γ-point phonons with their ground state (22 atoms, 100 k-points, spin-polarised): 31 min on 16 vCPUs (AMD EPYC).", "r²SCAN+U single point with Berry-phase polarisation, 67 runs (22 atoms, 196 k-points, spin-polarised): 46 s to 2.0 min each on 16 vCPUs (AMD EPYC), summing to 1.7 h.", "HSE06 single point (22 atoms, 40 k-points, spin-polarised): 18 min on 16 vCPUs (AMD EPYC).", "HSE06 DFPT permittivity and Born charges with their ground state (22 atoms, 40 k-points, further k-points of its own for the field's response, spin-polarised): 15 min on 32 vCPUs (AMD EPYC).", "Together these used 48 vCPU-hours."]}}